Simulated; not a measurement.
{"formula": "BaLa2BeO5", "space_group": "P2_1/c", "property": "refractive index and optical absorption", "method": {"name": "r²SCAN by independent particles, moved to HSE06's gap, without excitons, local fields, phonons or spin–orbit coupling", "program": "dft", "known_error": "In our tests on 54 crystals with direct gaps over 1.2 eV, it missed the refractive index measured below the gap by 3% on average, while Abbe numbers were about a quarter too high, and absorption near the edge was often only half the measured."}, "notes": ["r²SCAN misplaces the f levels of La, so the transitions from or to them are unreliable.", "The remaining notes are on the crystal's structure and ground state.", "The gap in r²SCAN is typically 20 to 30% too narrow, by our tests."], "structure": {"cell": {"a": 7.508, "b": 6.819, "c": 9.905, "beta": 90.69}, "sites": [["Ba", "4e", 0.0196, 0.0825, 0.3276], ["La", "4e", 0.2539, 0.5915, 0.4774], ["La", "4e", 0.4764, 0.083, 0.3246], ["Be", "4e", 0.259, 0.1922, 0.5969], ["O", "4e", 0.0702, 0.1938, 0.0629], ["O", "4e", 0.2747, 0.5159, 0.011], ["O", "4e", 0.275, 0.1315, 0.766], ["O", "4e", 0.2819, 0.6656, 0.7166], ["O", "4e", 0.4388, 0.1825, 0.0645]], "relaxed_in": "r²SCAN", "starting_structure": "a measured one from the Crystallography Open Database"}, "values": {"refractive_index_at_long_wavelengths": 2.02, "electronic_permittivity": 4.1, "refractive_index_at_589_nm": 2.06, "refractive_index_at_589_nm_by_polarisation": {"along b": 2.04, "at 14° from c": 2.06, "at 15° from a": 2.08}, "birefringence_at_long_wavelengths": 0.035, "birefringence_at_589_nm": 0.037, "abbe_number": 41, "onset_of_direct_absorption_at_1_per_μm_eV": 5.76, "onset_above_band_gap_eV": 0.36, "onset_of_direct_absorption_at_10_per_μm_eV": 6.17, "direct_absorption_at_589_nm_per_μm": 0, "efficiency_of_an_ideal_solar_cell_0.5_μm_thick_by_direct_absorption_percent": 0.0}, "ground_state": {"method": "r²SCAN", "program": "dft", "energy_above_hull_meV_per_atom": 0, "magnetic_order": "none"}, "notes_on_the_results": {"notes": ["Every transition is moved up by 0.97 eV, which makes the least direct gap 5.41 eV, as in HSE06. That is also its band gap.", "The transition across r²SCAN's least direct gap, at Γ, is forbidden or nearly so: its Kane energy 2|p|²/m is under 0.01 eV. The first transition at that point whose mean Kane energy is 1 eV or more lies 1.19 eV higher.", "Direct absorption that is under 1 per μm, but can still matter in a thick piece, begins at the least direct gap of 5.41 eV.", "The polarisations' onsets lie close together: their spread, from where one reaches 1 per μm to where all do, is 0.08 eV.", "Up to 12 eV, the mean ε₂, smoothed, has peaks of 5.1 at 7.1 eV and 6.2 at 9.9 eV.", "The onsets share the error of HSE06's gap. In our tests on crystals other than halides to which it gave 4 to 6 eV, HSE06 missed 14 measured band gaps by 0.4 eV on average, nearly always too narrow, and 28 edges of absorption by as much, either way."]}, "run_times": {"this_property": ["HSE06 single point with band energies (36 atoms, 12 k-points, bands at 7 k-points): 35 s on 16 vCPUs (AMD EPYC).", "r²SCAN single point with independent-particle optics, 2 runs (36 atoms, 36 k-points): 26 s (1 k-point for the optics, 178 empty bands) and 16 min (224 empty bands) on 16 vCPUs (AMD EPYC).", "Together these used 4.4 vCPU-hours."]}}